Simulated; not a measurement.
{"formula": "MgZnSe2", "space_group": "I-42d", "property": "point defect", "of": {"defect": "Ni on Mg's site"}, "method": {"name": "HSE06 supercell at one k-point, with the atoms held where r²SCAN+rVV10 left them after a search in PBEsol, and corrected for its size", "program": "VASP 6.6.1, with our DFT code for the band gap and the permittivities, and pydefect 0.10.1 for the correction", "known_error": "Twelve levels of V to Ni in five semiconductors, none an oxide or halide, lay 0.2 eV too near the valence band on average and up to 0.75."}, "notes": ["Charges from +4 to −2 were calculated, in a supercell of 48 atoms whose images lie 10.8 Å apart. There, at one mean-value k-point, away from Γ, VASP relaxed 31 defect structures with PBEsol, and then, with r²SCAN+rVV10, the best at each charge that the defect held. A relaxation stops, often at its first step in the second functional, once it is predicted to gain under 4 meV more in the first or 8 meV in the second, and that gain is counted. One that runs out of steps may have up to 50 meV left. The size correction (after Kumagai and Oba) uses a static permittivity of 7.8 to 7.9 by axis.", "Where Ni has a partly filled d or f shell, its levels are less sure, since its structures and spins are r²SCAN's, and a hybrid too can misplace such a shell.", "An electron that might trap itself beside it wasn't sought. Only the nearest neighbours are listed, so longer bonds may be left out.", "The remaining notes are on the crystal's structure and ground state.", "The gap in r²SCAN+rVV10 is typically 20 to 30% too narrow, by our tests."], "caution": "Some of these results are doubtful; see the notes after them.", "structure": {"cell": {"a": 5.8, "c": 11.514}, "sites": [["Mg", "4a", 0, 0, 0], ["Zn", "4b", 0, 0, 0.5], ["Se", "8d", 0.2657, 0.25, 0.125]], "relaxed_in": "r²SCAN+rVV10", "starting_structure": "a calculated one from the Alexandria database"}, "values": {"host_band_gap_eV": 3.06, "stable_charges": [0, -1], "transition_levels": [{"charges": "0/-1", "above_valence_band_eV": 2.25, "below_conduction_band_eV": 0.81}]}, "ground_state": {"method": "r²SCAN+rVV10", "program": "our DFT code", "energy_above_hull_meV_per_atom": 25, "magnetic_order": "none"}, "notes_on_the_results": {"notes": ["VASP then ran HSE06 on three of the defect's structures and on the perfect cell, with the atoms held. Those are the states that were stable in r²SCAN or might become so, and the hybrid hasn't tested any other charge. The valence-band top is the perfect cell's highest level, moved by r²SCAN's step from its k-point to the true top, and the gap of 3.1 eV is HSE06's by our DFT code.", "As the Fermi level rises through the gap, the defect's charge goes from 0 to −1. (0/−1) lies 2.25 eV above the valence-band top and 0.81 eV below the conduction-band bottom. No positive state was found to be stable in the gap (though the crossing (+1/0) lies only 0.02 eV inside the valence band).", "Counting from the valence-band top, the study from r²SCAN+rVV10's energies, in the same gap, has (+1/0) at 0.49 eV; (0/−1) at 2.28 eV.", "At a charge of 0, with two unpaired electrons and 88% of the atoms' spin on one Ni, it has 4 Se at 2.41 to 2.45 Å, where Mg had 4 Se at 2.56 Å. At a charge of −1, with one unpaired electron and 97% of the atoms' spin on one Ni, it has 4 Se at 2.41 to 2.44 Å, where Mg had 4 Se at 2.56 Å.", "HSE06 often makes so wide a gap too narrow, by a few tenths of an eV or, in the widest, by over 2 eV, so levels may lie further from one edge or both than is given, and one just inside the true gap may be missed.", "Another form of this crystal is 1 meV per atom lower, so this one may be unstable to a distortion that this supercell can't hold."]}, "run_times": {"this_property": ["Our DFT code, r²SCAN single point, 2 runs (8 atoms): 7 s (75 k-points) and 12 s (200 k-points) on 4 vCPUs (AMD EPYC).", "Our DFT code, r²SCAN single point with band energies, 3 runs (8 atoms): from 9 s (75 k-points, bands at 3 k-points) to 16 s (75 k-points, bands at 49 k-points) on 4 vCPUs (AMD EPYC), summing to 34 s.", "Our DFT code, HSE06 single point (8 atoms, 75 k-points): 32 s on 16 vCPUs (AMD EPYC).", "Our DFT code, r²SCAN DFPT Γ-point phonons, permittivity and Born charges with their ground state (8 atoms, 75 k-points, further k-points of its own for the field's response): 28 s on 16 vCPUs (AMD EPYC).", "pydefect, finite-size charge corrections, 37 runs: 2 to 4 s each on 4 vCPUs, summing to 1.8 min.", "Its runs, timed or not, include those on the perfect crystal, and the semilocal search for the defect's structures."]}}